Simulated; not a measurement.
{"formula": "BaLa2Sc2O7", "space_group": "P4_2/mnm", "property": "point defect", "of": {"defect": "O vacancy", "site": ["O", "8j", 0.305, 0.305, 0.2921]}, "method": {"name": "HSE06 supercell at one k-point, with the atoms held where r²SCAN left them after a search in PBEsol, and corrected for its size", "program": "VASP 6.6.1, with our DFT code for the band gap and the permittivities, and pydefect 0.10.1 for the correction", "known_error": "Seven anion vacancies' levels were 0.5 eV from measured ones on average."}, "notes": ["The remaining notes are on the crystal's structure and ground state.", "The gap in r²SCAN is typically 20 to 30% too narrow, by our tests."], "caution": "Some of these results are doubtful; see the notes after them.", "structure": {"cell": {"a": 5.824, "c": 20.663}, "sites": [["Ba", "4f", 0.2418, 0.2418, 0], ["La", "8j", 0.23, 0.23, 0.1836], ["Sc", "8j", 0.2443, 0.2443, 0.4007], ["O", "4e", 0, 0, 0.0942], ["O", "4e", 0, 0, 0.376], ["O", "4g", 0.2813, 0.7187, 0], ["O", "8h", 0, 0.5, 0.11], ["O", "8j", 0.305, 0.305, 0.2921]], "relaxed_in": "r²SCAN", "starting_structure": "a calculated one from the Materials Project"}, "values": {"host_band_gap_eV": 5.33, "stable_charges": [2, 1, 0], "further_charges_may_be_stable": true, "transition_levels": [{"charges": "+2/+1", "above_valence_band_eV": 3.22, "below_conduction_band_eV": 2.11}, {"charges": "+1/0", "above_valence_band_eV": 4.11, "below_conduction_band_eV": 1.22}]}, "ground_state": {"method": "r²SCAN", "program": "our DFT code", "energy_above_hull_meV_per_atom": 0, "magnetic_order": "none"}, "notes_on_the_results": {"notes": ["Charges from +2 to 0 were calculated, in a supercell of 192 atoms whose images lie 11.6 Å apart. There, at one mean-value k-point, away from Γ, VASP relaxed eight defect structures with PBEsol, and then, with r²SCAN, the best at each charge that the defect held. A relaxation stops, often at its first step in the second functional, once it is predicted to gain under 4 meV more in the first or 8 meV in the second, and that gain is counted. One that runs out of steps may have up to 50 meV left. The size correction (after Kumagai and Oba) uses a static permittivity of 25. Of three sites it is on the one that is lowest at a charge of +2, by 0.25 and 0.56 eV in PBEsol. Its other charges were started only there, and on another site its levels may differ. Of the five sites that O has, only three were calculated.", "VASP then ran HSE06 on three of the defect's structures and on the perfect cell, with the atoms held. Those are the states that were stable in r²SCAN or might become so, and the hybrid hasn't tested any other charge. The valence-band top is the perfect cell's highest level, moved by r²SCAN's step from its k-point to the true top, and the gap of 5.3 eV is HSE06's by our DFT code.", "As the Fermi level rises through the gap, the defect's charge goes from +2 to +1, then 0. (+2/+1) lies 3.22 eV above the valence-band top and 2.11 eV below the conduction-band bottom. (+1/0) lies 4.11 eV above the valence-band top and 1.22 eV below the conduction-band bottom. No negative state was found to be stable in the gap.", "Counting from the valence-band top, the study from r²SCAN's energies, in the same gap, has (+2/+1) at 3.21 eV; (+1/0) at 4.13 eV.", "At a charge of +2, its nearest Sc (at first 2.30 Å away) moves about 0.1 Å outwards, and its 3 nearest La (at first 2.33 to 2.53 Å away) move about 0.2 Å outwards. At a charge of +1, with one unpaired electron and 68% of the atoms' spin on three La and one Sc, its nearest Sc (at first 2.30 Å away) moves about 0.1 Å outwards, and its 3 nearest La (at first 2.33 to 2.53 Å away) move about 0.15 Å outwards. At a charge of 0, its nearest Sc (at first 2.30 Å away) moves about 0.05 Å outwards, and its 3 nearest La (at first 2.33 to 2.53 Å away) move about 0.1 Å outwards.", "Much of the conduction-band bottom lies on La, whose 4f levels r²SCAN misplaces, so the defect's levels are less sure than usual. No run was made at a negative charge, since the search stops where PBEsol shows no level of the defect's own for more electrons, so such a state isn't ruled out.", "HSE06 often makes so wide a gap too narrow, by a few tenths of an eV or, in the widest, by over 2 eV, so levels may lie further from one edge or both than is given, and one just inside the true gap may be missed."]}, "run_times": {"this_property": ["Our DFT code, r²SCAN single point (48 atoms, 16 k-points): 43 s on 4 vCPUs (Intel Xeon).", "Our DFT code, HSE06 single point with band energies (48 atoms, 16 k-points, bands at 2 k-points): 7.2 min on 32 vCPUs (Intel Xeon).", "Our DFT code, r²SCAN single point with band energies (48 atoms, 36 k-points, bands at 4 k-points): 24 s on 16 vCPUs (Intel Xeon).", "Our DFT code, r²SCAN DFPT Γ-point phonons, permittivity and Born charges with their ground state (48 atoms, 16 k-points, 16-point k-mesh for the field's response in a reduced basis): 25 min on 16 vCPUs (AMD EPYC).", "pydefect, finite-size charge corrections, 10 runs: 2 to 5 s each on 4 vCPUs (AMD EPYC), summing to 36 s.", "Its runs, timed or not, include those on the perfect crystal, and the semilocal search for the defect's structures."]}}